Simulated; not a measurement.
{"formula": "Sc3RuB7", "space_group": "Cmcm", "property": "electric field gradients and quadrupole couplings", "method": {"name": "r²SCAN", "program": "dft", "known_error": "In our tests on 74 crystals, 83 quadrupole couplings of various elements lay typically 10% from the measured ones, and within 25% four times in five, though small ones can be far off."}, "notes": ["The gradients are for atoms at rest. Vzz is the tensor's principal value of largest size. A coupling is the size of eQVzz/h, for the isotope's tabulated quadrupole moment Q (Stone, IAEA, INDC(NDS)-0833, 2021). A site's number counts its element's sites in the structure's order."], "caution": "Some of these results are doubtful; see the notes after them.", "structure": {"cell": {"a": 3.35, "b": 14.869, "c": 8.981}, "sites": [["Sc", "4c", 0, 0.2466, 0.25], ["Sc", "8f", 0, 0.1067, 0.5573], ["Ru", "4c", 0, 0.0513, 0.25], ["B", "4c", 0, 0.4459, 0.25], ["B", "8f", 0, 0.2719, 0.5334], ["B", "8f", 0, 0.3668, 0.6502], ["B", "8f", 0, 0.483, 0.5938]], "relaxed_in": "r²SCAN", "starting_structure": "a calculated one from the Open Quantum Materials Database"}, "values": {"sites": {"Sc1": {"Vzz_1e21_V_per_m2": 1.43, "asymmetry": 0.06, "isotope": "45Sc", "quadrupole_coupling_size_MHz": 7.59, "highest_NQR_line_MHz": 1.63}, "Sc2": {"Vzz_1e21_V_per_m2": -0.89, "asymmetry": 0.99, "isotope": "45Sc", "quadrupole_coupling_size_MHz": 4.73, "highest_NQR_line_MHz": 0.906}, "Ru": {"Vzz_1e21_V_per_m2": -1.37, "asymmetry": 0.75, "isotope": "101Ru", "quadrupole_coupling_size_MHz": 15.3, "highest_NQR_line_MHz": 4.21}, "B1": {"Vzz_1e21_V_per_m2": 0.68, "asymmetry": 0.66, "Vzz_axis": "along a", "isotope": "11B", "quadrupole_coupling_size_MHz": 0.668, "highest_NQR_line_MHz": 0.357}, "B2": {"Vzz_1e21_V_per_m2": -0.45, "asymmetry": 0.58, "Vzz_axis": "towards a neighbouring B", "isotope": "11B", "quadrupole_coupling_size_MHz": 0.446, "highest_NQR_line_MHz": 0.235}, "B3": {"Vzz_1e21_V_per_m2": -0.58, "asymmetry": 0.85, "Vzz_axis": "towards a neighbouring B", "isotope": "11B", "quadrupole_coupling_size_MHz": 0.568, "highest_NQR_line_MHz": 0.316}, "B4": {"Vzz_1e21_V_per_m2": -0.46, "asymmetry": 0.98, "isotope": "11B", "quadrupole_coupling_size_MHz": 0.45, "highest_NQR_line_MHz": 0.259}}}, "ground_state": {"method": "r²SCAN", "program": "dft", "energy_above_hull_meV_per_atom": 23, "magnetic_order": "none"}, "notes_on_the_results": {"notes": ["By Löwdin's projections, B1's p orbital along the axis of Vzz holds 0.85 electrons, and the two across it 0.92 each on average; B3's p orbital along the axis of Vzz holds 0.88 electrons, and the two across it 0.86 each on average; B4's p orbital along the axis of Vzz holds 0.88 electrons, and the two across it 0.88 each on average. These counts move charge from anions to cations, so they compare only between sites with like neighbours, and to about 0.03 electron. In our tests an imbalance of under 0.2 electron followed the gradient poorly.", "At Sc1, Sc2 and Ru, a coarser mesh of k-points may change the gradient by up to a quarter, or by 0.04 × 10²¹ V/m² where it is small.", "Where the asymmetry is near 1, Vzz's sign and axis say little."]}, "run_times": {"this_property": ["r²SCAN single point with electric field gradients, 2 runs (22 atoms): 11 s (450 k-points) and 17 s (900 k-points) on 16 vCPUs (AMD EPYC).", "r²SCAN single point (22 atoms, 450 k-points): 17 s on 16 vCPUs (AMD EPYC).", "Together these used 12 vCPU-minutes."]}}